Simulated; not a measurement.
{"formula": "C14H10ClN3O3S", "space_group": "P-1", "property": "effective masses", "method": {"name": "r²SCAN+rVV10 without spin–orbit coupling or phonons, as the bare bands' conductivity masses, averaged over each edge's carriers at 300 K", "program": "The DFT code and BoltzTraP2 26.3.1"}, "notes": ["A carrier's mass is the harmonic mean over directions.", "The distance to the next band is the least at one k-point, among the states within 0.1 eV of the edge.", "A density-of-states mass gives the effective density of states at 300 K, and can lie under the conductivity mass where a band isn't parabolic.", "Values are capped at 50 mₑ. A heavier mass is only rough, and the interpolation's noise can make it far too light.", "Coordinates of k are in the reciprocal axes of the conventional cell.", "The remaining notes are on the crystal's structure and ground state.", "In a crystal of molecules, the gap in r²SCAN+rVV10 was typically 35 to 45% narrower than by G₀W₀ in our tests."], "structure": {"cell": {"a": 5.755, "b": 9.844, "c": 12.729, "alpha": 89.41, "beta": 97.38, "gamma": 103.77}, "sites": [["C", "2i", 0.0218, 0.1232, 0.1367], ["C", "2i", 0.0486, 0.2126, 0.7675], ["C", "2i", 0.0596, 0.3026, 0.8525], ["C", "2i", 0.0714, 0.2576, 0.2995], ["C", "2i", 0.101, 0.6127, 0.1449], ["C", "2i", 0.1268, 0.6902, 0.7404], ["C", "2i", 0.1436, 0.1631, 0.2369], ["C", "2i", 0.1305, 0.793, 0.3168], ["C", "2i", 0.1754, 0.8238, 0.9016], ["C", "2i", 0.2059, 0.2956, 0.407], ["C", "2i", 0.2505, 0.7301, 0.8404], ["C", "2i", 0.2803, 0.6193, 0.2298], ["C", "2i", 0.2959, 0.7102, 0.3149], ["C", "2i", 0.3696, 0.1676, 0.5585], ["H", "2i", 0.0808, 0.0502, 0.0893], ["H", "2i", 0.0889, 0.5442, 0.0778], ["H", "2i", 0.1077, 0.0882, 0.4381], ["H", "2i", 0.143, 0.86, 0.3853], ["H", "2i", 0.1793, 0.1498, 0.7674], ["H", "2i", 0.2964, 0.1211, 0.2677], ["H", "2i", 0.2749, 0.8549, 0.9791], ["H", "2i", 0.4053, 0.6897, 0.8702], ["H", "2i", 0.4088, 0.5547, 0.23], ["H", "2i", 0.4899, 0.6223, 0.4369], ["O", "2i", 0.275, 0.3969, 0.0113], ["O", "2i", 0.2914, 0.4149, 0.4412], ["O", "2i", 0.3657, 0.2182, 0.9439], ["N", "2i", 0.2291, 0.1785, 0.464], ["N", "2i", 0.2464, 0.3067, 0.9418], ["N", "2i", 0.4763, 0.7146, 0.402], ["S", "2i", 0.3314, 0.0107, 0.6149], ["Cl", "2i", 0.2338, 0.5828, 0.6611]], "relaxed_in": "r²SCAN+rVV10", "starting_structure": "a measured one from the Crystallography Open Database"}, "values": {"electron_mass_mₑ": 7.2, "electron_masses_by_direction_mₑ": {"along a": 2.5, "at 19° from the normal to the ab plane": "over 50", "at 20° from the normal to the ac plane": "over 50"}, "electron_density_of_states_mass_mₑ": 6.9, "effective_density_of_conduction_states_at_300_K_per_cm3": 4.5e+20, "conduction_bottom_at": "zone-boundary point k = (0.5, 0, 0)", "distance_to_the_next_conduction_band_eV": 0.16, "hole_mass_mₑ": "over 50", "hole_masses_by_direction_mₑ": {"at 7° from the normal to the bc plane": 38, "at 5° from b": "over 50", "at 5° from the normal to the ab plane": "over 50"}, "hole_density_of_states_mass_mₑ": 15, "effective_density_of_valence_states_at_300_K_per_cm3": 1.5e+21, "valence_top_at": "zone-boundary point k = (0.5, 0, −0.5)", "distance_to_the_next_valence_band_eV": 0.04}, "ground_state": {"method": "r²SCAN+rVV10", "program": "dft", "energy_above_hull_meV_per_atom": 353, "magnetic_order": "none"}, "notes_on_the_results": {"notes": ["Electrons, whose edge lies at the zone-boundary point k = (0.5, 0, 0): 2.53 mₑ along a, 57 at 19° from the normal to the ab plane and 280 at 20° from the normal to the ac plane, with a harmonic mean of 7.20. Their density-of-states mass, with all bands and valleys, is 6.89 mₑ. At the edge's own wavevector, the next band lies 0.26 eV higher. Among the states within 0.1 eV of the edge, that vertical distance falls to about 0.16 eV.", "The valence band comes within 0.02 eV of its top at the zone-boundary point k = (0.5, 0, 0) too.", "Holes, whose edge lies at the zone-boundary point k = (0.5, 0, −0.5): 37.7 mₑ at 7° from the normal to the bc plane, 91 at 5° from b and 360 at 5° from the normal to the ab plane, with a harmonic mean of 74. Their band comes within 0.02 eV of that edge at the zone-boundary point k = (0.5, 0, 0), where the gap counts as direct. Their density-of-states mass, with all bands and valleys, is 15.0 mₑ. At the edge's own wavevector, the next band lies 0.12 eV lower. Among the states within 0.1 eV of the edge, that vertical distance falls to about 0.04 eV.", "The remaining notes are on the crystal's structure and ground state.", "Its volume ends 7% smaller than in the measured structure from which it began. The calculation leaves out thermal and zero-point expansion."], "on_the_method": {"known_error": "We have no test on crystals of molecules or on bands as narrow as its electrons' and holes', whose masses depend strongly on the functional, and whose real carriers often hop as small polarons."}}, "run_times": {"this_property": ["r²SCAN+rVV10 single point with band energies, 5 runs (64 atoms, 16 k-points): from 15 s (bands at 1 k-point) to 1.8 min (bands at 320 k-points) on 16 vCPUs, summing to 4.5 min.", "BoltzTraP2, band interpolation and Boltzmann transport (64 atoms, 6 bands, 226 irreducible k-points): 4 s on 4 vCPUs (AMD EPYC).", "Together these used 73 vCPU-minutes."]}}